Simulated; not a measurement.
{"formula": "GdNiGeSi", "space_group": "Cmcm", "property": "Bader charges", "method": {"name": "r²SCAN, with Bader's analysis of the density", "program": "our DFT code", "known_error": "In our tests on over 100 crystals, our DFT code's and VASP's mean charges of an element differed by 0.01 e in the median, and by about 0.3 e at most, in perchlorates, where our DFT code's match a calculation with all the electrons."}, "notes": ["A Bader charge is not an oxidation state: in a salt it's usually smaller, and in an alloy it also counts how the atoms share the space.", "Our own script averages the atoms' charges, and gives any maximum of the density on a bond between two like atoms of a non-metal or metalloid to those atoms.", "Electrons between the atoms, as in an electride, count as an atom's unless the density has a maximum there.", "The remaining notes are on the crystal's structure and ground state.", "r²SCAN can choose the wrong magnetic order in a metal."], "structure": {"cell": {"a": 4.053, "b": 16.638, "c": 4.038}, "sites": [["Gd", "4c", 0, 0.11, 0.25], ["Ni", "4c", 0, 0.3168, 0.25], ["Ge", "4c", 0, 0.4565, 0.25], ["Si", "4c", 0, 0.7497, 0.25]], "relaxed_in": "r²SCAN", "starting_structure": "a calculated one from the Open Quantum Materials Database"}, "values": {"mean_charges_e": {"Gd": 1.56, "Ni": -0.88, "Ge": -0.78, "Si": 0.1}, "mean_basin_volumes_Å3": {"Gd": 17.1, "Ni": 14.7, "Ge": 21.9, "Si": 14.4}}, "ground_state": {"method": "r²SCAN", "program": "our DFT code", "energy_above_hull_meV_per_atom": 0, "magnetic_order": "antiferromagnetic"}, "run_times": {"this_property": ["Our DFT code, r²SCAN single point with Bader charges (16 atoms, 336 k-points, spin-polarised): 2.0 min on 16 vCPUs (Intel Xeon)."]}}